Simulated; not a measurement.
{"formula": "CuF2", "space_group": "P2_1/c", "property": "refractive index and optical absorption", "method": {"name": "r²SCAN by independent particles, moved to HSE06's gap, without excitons, local fields, phonons or spin–orbit coupling", "program": "dft", "known_error": "We have no test on magnets, and in our tests on 54 other crystals with direct gaps over 1.2 eV, it missed the refractive index measured below the gap by 3% on average."}, "notes": ["The onsets share the error of HSE06's gap. In our tests on 44 magnetic insulators of 3d metals, HSE06 missed the measured gap, mostly an edge of absorption, by 0.7 eV on average, and was usually too wide.", "The remaining notes are on the crystal's structure and ground state.", "r²SCAN can choose the wrong magnetic order, or give one to a crystal that really has none."], "caution": "Some of these results are doubtful; see the notes after them.", "structure": {"cell": {"a": 3.331, "b": 4.528, "c": 5.304, "beta": 120.6}, "sites": [["Cu", "2a", 0, 0, 0], ["F", "4e", 0.2486, 0.2, 0.791]], "relaxed_in": "r²SCAN", "starting_structure": "a calculated one from the Open Quantum Materials Database"}, "values": {"refractive_index_at_long_wavelengths": 1.62, "electronic_permittivity": 2.62, "refractive_index_at_589_nm": 1.64, "refractive_index_at_589_nm_by_polarisation": {"perpendicular to the bc plane": 1.57, "along b": 1.67, "along c": 1.7}, "birefringence_at_long_wavelengths": 0.115, "birefringence_at_589_nm": 0.126, "abbe_number": 32, "onset_of_direct_absorption_at_1_per_μm_eV": 4.88, "onset_above_band_gap_eV": 0.18, "onset_of_direct_absorption_at_10_per_μm_eV": 4.9, "direct_absorption_at_589_nm_per_μm": 0, "efficiency_of_an_ideal_solar_cell_0.5_μm_thick_by_direct_absorption_percent": 0.0}, "ground_state": {"method": "r²SCAN", "program": "dft", "energy_above_hull_meV_per_atom": 0, "magnetic_order": "antiferromagnetic"}, "notes_on_the_results": {"notes": ["Every transition is moved up by 3.32 eV, which makes the least direct gap 4.88 eV, as in HSE06. The band gap in HSE06 is 4.70 eV, and without phonons nothing is absorbed between the two.", "The transition across r²SCAN's least direct gap is weak: its Kane energy 2|p|²/m is 0.04 eV, as a mean over polarisations. No transition at that point up to 3.0 eV higher has a mean Kane energy of 1 eV. But absorption is strong just above that gap, so the transition across the least direct gap doesn't describe the edge.", "The polarisations' onsets lie close together: their spread, from where one reaches 1 per μm to where all do, is 0.02 eV.", "Up to 12 eV, the mean ε₂, smoothed, has peaks of 2.1 at 5.0 eV, 2.5 at 6.3 eV, 2.5 at 6.7 eV and 1.9 at 9.4 eV.", "The shift exceeds the gap that it corrects, so the strength of the absorption near the edge is uncertain. Where that absorption is strong, the index is uncertain too, even at long wavelengths. In a magnet one shift for all transitions is crude, and those within an ion's own shell, which colour many such crystals, are missing.", "The remaining notes are on the crystal's structure and ground state.", "The crystal's relaxation began in space group P4_2/mnm with 6 atoms in the primitive cell, and didn't keep that symmetry.", "Only estimates put some other structures of this formula higher, so one may still be lower. They rest partly on a stored DFT result in the DFT code's r²SCAN, and partly on a structure that a learned potential relaxed, and DFT didn't.", "Without a U, the gap in r²SCAN of a compound with moments on an open d shell can be several times too narrow."]}, "run_times": {"this_property": ["HSE06 single point with band energies (12 atoms, 75 k-points, bands at 10 k-points, spin-polarised): 44 s on 16 vCPUs (AMD EPYC).", "r²SCAN single point with independent-particle optics, 2 runs (12 atoms, 720 k-points, spin-polarised): 75 s (1 k-point for the optics, 17 empty bands) and 10 min (33 empty bands) on 16 vCPUs (AMD EPYC).", "Together these used 3.2 vCPU-hours."]}}